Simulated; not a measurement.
{"formula": "BaSrCa2Au", "space_group": "P4/mmm", "property": "magnetic moments under pressure", "method": {"name": "r²SCAN, from cells of slightly less and more volume with the shape and atoms relaxed, at 0 K", "program": "dft", "known_error": "In our tests of r²SCAN on three strongly magnetic metals, the net moment's fall with pressure was within 12% of the measured one in two of them, but three times too small in YFe₂, and in 29 crystals whose d ln m/d ln V was 1 or more, another meta-GGA found no magnetic order in half, and typically differed by a factor of two in the rest."}, "notes": ["The values leave out spin–orbit coupling.", "The remaining notes are on the crystal's structure and ground state.", "r²SCAN can give a metal moments that are too large, or that the real one lacks, and can choose the wrong order."], "caution": "The crystal's structure or ground state is in some doubt; see the notes after the results.", "values": {"log_moment_slope_with_log_volume": 0.14, "hydrostatic_bulk_modulus_GPa": 21.5}, "structure": {"cell": {"a": 5.944, "c": 6.177}, "sites": [["Ba", "1a", 0, 0, 0], ["Sr", "1c", 0.5, 0.5, 0], ["Ca", "2e", 0, 0.5, 0.5], ["Au", "1d", 0.5, 0.5, 0.5]], "relaxed_in": "r²SCAN", "starting_structure": "a calculated one from the Alexandria database"}, "ground_state": {"method": "r²SCAN", "program": "dft", "energy_above_hull_meV_per_atom": 38, "magnetic_order": "ferromagnetic"}, "notes_on_the_results": {"notes": ["With 2% less and more volume (steps of 0.02 in ln V), and the shape and atoms relaxed, in the same magnetic order, the pressure changes by +0.45 and −0.41 GPa, which is a bulk modulus of 21.5 GPa. Each 1% of volume changes a by 0.34% and c by 0.32%.", "The integral of the spin density's size, which is 0.33 μB per atom, changes by −0.34% when squeezed and by +0.21% when stretched, so d ln m/d ln V is 0.14. The net moment changes by +0.027 and −0.026 μB per formula unit.", "The remaining notes are on the crystal's structure and ground state.", "The moments vanish in a run with spin–orbit coupling, so the magnetic order that is given may exist only without it."]}, "run_times": {"this_property": ["r²SCAN relaxation in a fixed cell, 5 runs (5 atoms, 392 k-points, spin-polarised, 1 step): 17 to 31 s each on 16 vCPUs (Intel Xeon), summing to 1.9 min."]}}